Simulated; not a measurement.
{"material": "amorphous Zr oxynitride with 50% N", "nominal_atomic_percent": {"N": 30.77, "O": 30.77, "Zr": 38.46}, "how_its_cells_were_made": "The learned potential PET-MAD-S 1.6 cooled 6 melts of about 104 atoms (starting temperature 3600 to 4400 K) at 87 to 870 K/ps, with its pressure corrected to DFT's, to 45% of their starting temperature, and then to 300 K in a few ps. VASP, in r²SCAN+rVV10 without spin, then relaxed each glass's atoms and volume at 0 K. Springs kept the hot anions from pairing. So fast a quench leaves more disorder than a real glass has, and the composition may really crystallise or unmix.", "cell": "Number 4 of 6. One cell's values scatter about the glass's.", "atoms_in_the_cell": {"N": 32, "O": 32, "Zr": 40}, "structure": {"method": "A learned potential's quench, last relaxed in r²SCAN+rVV10 by our DFT code.", "cubic_cell_side_angstrom": 11.05, "positions_angstrom": {"N": [[7.26, 7.01, 10.07], [2.1, 1.47, 10.76], [5.36, 6.6, 5.12], [2.91, 6.86, 2.19], [7.34, 9.79, 8.07], [3.09, 4.98, 4.12], [6.67, 3.44, 5.65], [7.27, 3.72, 0.3], [9.31, 10.76, 6.26], [4.69, 8.76, 8.09], [6.27, 1.37, 7.25], [2.14, 2.95, 2.39], [8.01, 7.16, 7.08], [7.97, 6.5, 1.68], [5.56, 8.72, 2.63], [4.14, 3.58, 6.44], [10.29, 2.46, 4.4], [2.81, 10.76, 2.48], [1.88, 1.57, 4.85], [7.56, 8.5, 4.77], [5.49, 5.31, 2.51], [8.28, 5.57, 4.22], [10.41, 10.27, 9.21], [1.95, 4.07, 8.58], [1.97, 4.3, 0.22], [10.41, 9.36, 0.75], [2.13, 7.04, 9.09], [10.94, 6.7, 0.5], [7.73, 9.59, 0.35], [1.6, 10.36, 6.66], [10.2, 4.61, 9.37], [9.83, 5.03, 6.55]], "O": [[9.36, 2.37, 7.02], [4.45, 2.87, 0.77], [10.27, 7.8, 3.58], [5.54, 0.05, 9.89], [8.12, 3.29, 3.17], [5.47, 0.53, 1.53], [4.18, 0.53, 5.86], [4.75, 2.47, 3.71], [7.17, 0.73, 3.89], [4.43, 5.56, 10.95], [0.22, 10.59, 4.16], [7.96, 1.46, 9.66], [3.73, 8.94, 5.54], [1.9, 8.64, 3.63], [8.93, 10.45, 2.81], [3.24, 1.17, 8.41], [1.75, 8.82, 0.89], [5.22, 2.78, 9.4], [10.39, 8.35, 6.2], [4.63, 8.45, 10.92], [7.59, 4.23, 8.62], [1.42, 3.94, 6.13], [8.0, 1.18, 1.1], [4.73, 5.57, 8.13], [2.26, 6.9, 6.19], [0.09, 5.2, 3.11], [10.55, 1.73, 10.19], [0.77, 1.75, 7.49], [10.77, 0.88, 1.66], [2.04, 9.72, 9.27], [9.92, 3.39, 1.17], [9.9, 7.59, 9.27]], "Zr": [[9.44, 10.99, 0.01], [5.87, 1.55, 5.13], [0.95, 5.5, 10.06], [6.87, 10.31, 2.27], [3.22, 3.01, 9.99], [6.4, 5.48, 0.55], [1.17, 0.49, 9.09], [3.68, 1.56, 2.23], [3.69, 8.82, 1.67], [4.13, 6.99, 9.52], [0.81, 2.61, 0.83], [6.2, 1.83, 0.02], [9.07, 1.57, 2.83], [1.25, 3.55, 4.11], [6.69, 7.04, 3.4], [2.74, 2.09, 6.59], [10.96, 3.7, 7.63], [6.31, 8.07, 6.43], [10.94, 0.95, 5.75], [3.33, 7.14, 4.39], [9.39, 6.7, 5.49], [9.41, 9.5, 4.55], [2.5, 10.45, 4.81], [4.88, 11.02, 8.01], [9.33, 9.08, 7.77], [5.12, 4.53, 4.48], [8.96, 3.17, 10.32], [2.54, 8.68, 7.35], [2.91, 5.15, 7.1], [0.78, 10.23, 2.19], [6.41, 9.12, 9.91], [8.12, 0.79, 7.73], [8.89, 7.73, 0.32], [0.58, 8.62, 10.23], [0.73, 7.06, 2.34], [8.67, 3.69, 5.27], [8.58, 5.96, 8.61], [3.43, 4.88, 1.85], [9.12, 4.94, 2.41], [5.87, 3.63, 7.68]]}}, "density": {"method": "The volume that VASP's r²SCAN+rVV10 gave after the learned potential's quench.", "known_error": "It was 4% from the measured density (root mean square) in 45 oxide glasses and dense films.", "g_per_cm3": 5.67}, "thermal_conductivity": {"method": "Calculated by the harmonic theory of Allen and Feldman, in r²SCAN+rVV10 without spin, by our plane-wave PAW DFT code. That relaxed the cell's atoms again at its volume, to 0.003 eV/Å, and found its force constants by perturbation theory, at 500 eV and Γ. They were interpolated to 4×4×4 wavevectors, with the long-ranged forces of the Born charges. A mode's diffusivity sums its couplings to the others by the heat flux, and we gave that sum's delta function a Gaussian's standard deviation of 1.1 meV, which is four spacings of the lower half of the modes. The modes have Bose–Einstein statistics, and the structure is frozen at every temperature. Anharmonicity, the long free paths of sound waves, any electrons' heat and a film's interfaces are left out.", "known_error": "It usually reads low, and it failed its check on films. For about 55 bulk oxide glasses at room temperature, it gave a median 0.8 of the measured value, and 0.65 to 1.1 for eight in ten. About a quarter of those were measured as diffusivities, which we multiplied by our own heat capacities. For 19 oxide and nitride films the median was 0.8 too, but that range was 0.5 to 1.6, and it predicted the changes between one laboratory's films no better than assuming none. In–Zn and In–Ga–Zn oxides read 0.45 to 0.75, and no oxide of Hf or Zr could be checked. Other temperatures are nearly unchecked, and the cold values can be much lower still, as Si₃N₄'s was at 100 K.", "at_300_k_w_per_m_k": 1.02, "along_x_y_and_z_at_300_k_w_per_m_k": [0.987, 1.05, 1.01], "by_temperature_w_per_m_k": {"100 K": 0.498, "150 K": 0.703, "200 K": 0.847, "250 K": 0.946, "300 K": 1.02, "400 K": 1.1, "500 K": 1.15, "600 K": 1.17}}, "dielectric_response": {"method": "Perturbation theory in r²SCAN+rVV10 by our DFT code, on a shifted 2×2×2 mesh, with the ions' part from the harmonic modes at Γ. One soft mode can dominate that part in a cell.", "known_error": "These weren't themselves checked against measurements. In 356 oxide cells both constants were a median 2% above those of a method in VASP, whose static constant erred by about 25% against measured oxides. That one was 1.6 to 1.8 times too high for five of nine films with much La or Zr, and only 0.4 to 0.6 of the four highest measured constants, those of Nb₂O₅, SrTa₂O₆, LaLuO₃ and a bismuth borate.", "electronic_dielectric_constant": 6.77, "static_dielectric_constant": 31.5, "mean_born_charges_e": {"N": -3.52, "O": -2.87, "Zr": 5.11}}, "notes_on_the_results": {"remarks": ["5 of the 6 melts showed Bragg peaks at first, and ended amorphous only when cooled again, faster."]}, "run_times": ["r²SCAN+rVV10 relaxation, perturbation theory with a field and Allen–Feldman sums in our DFT code (104 atoms): 569 s on 16 vCPUs (AMD EPYC)."]}